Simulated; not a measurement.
{"reaction": "[La(NH2)3]2 → 2 La(NH2)3", "what": "Splitting the dimer of triamidolanthanum, in the gas", "ligands": {"NH2": "amido"}, "about": "Each species is calculated as one uncharged molecule in vacuum, in its lowest form found, whatever its form in a real solid, liquid or vapour. Molecules are chosen to fill series, and some have never been made.", "series": ["Splitting the dimer of M(NH2)3, in the gas", "Splitting the dimer of LaZ3, in the gas"], "method": {"program": "The DFT code, in Gaussian basis sets, with all electrons and scalar relativity (X2C).", "structures": "Shapes, conformers and spins were searched with the learned potential OrbMol-v2. The lowest few of each spin were then relaxed in PBE0-D3(BJ), which also gave the harmonic vibrations. That used x2c-TZVPPall on C and H, and the energies' basis on other atoms.", "energies": "Single points on those structures, each with a search for lower electronic states, in x2c-TZVPPall (quadruple zeta from K on) with added diffuse functions, and with no counterpoise correction. Open shells are unrestricted, and so is a singlet where that lowers it. Each species has the spin that is lowest in ωB97M-V, which is the main method. ωB97M(2) is a double hybrid.", "CCSD(T)": "On restricted Hartree–Fock orbitals, in x2c-TZVPPall, plus MP2's change on going to x2c-QZVPPall with added diffuse functions. Hf to Hg instead have cc-pwCVTZ-PP and cc-pwCVQZ-PP, with core potentials. The valence is correlated, with any shells just under it, and the rest is frozen. It isn't extrapolated to a complete basis.", "thermal_terms": "An ideal gas at 1 bar, of rigid rotors with PBE0-D3(BJ)'s unscaled harmonic vibrations. The entropy of modes under about 100 cm⁻¹ is damped by Grimme's formula. Only one conformer counts, so entropies and free energies of floppy molecules are rough. All the methods share these terms, and the spin–orbit shift.", "charges_and_bond_orders": "Intrinsic charges and spin populations come from the DFT code's own form of intrinsic atomic orbitals, and bond orders are Wiberg–Mayer indices in similar orbitals.", "spin_orbit_coupling": "Its shift is that of self-consistent two-component PBE0, in a triple-zeta basis with spin–orbit core potentials on heavy atoms. A light degenerate radical has its first-order lowering instead, and a free F, Cl or Br atom has its hydride's shift plus that lowering (an atom's from the DFT code's built-in PBE atom)."}, "check_against_measurements": "This reaction counts as unchecked, as the check had too few cases like it. On 20 measured enthalpies of splitting dimers (halides of Li, Na, K, Al, Ga, In, Sn and Fe, and Al2Me6), ωB97M-V is off by a mean of 5 kJ/mol (3.1%), and passes the marks that were set beforehand.", "check_of_the_search": "Of 139 random reactions that were searched again, with 2.5 times the effort and other random starts, 0 of 263 species and 2 of 32 saddles came out over 4 kJ/mol lower. The largest fall in a barrier was 41 kJ/mol (13%). The reaction enthalpies moved by a mean of 0.1 kJ/mol (0.04%). That leaves out 1 whose repeat hadn't ended.", "products_less_reactants": {"enthalpy_at_298_K_kJ_per_mol": {"ωB97M-V": 235.9, "PBE0-D3(BJ)": 215.0, "r²SCAN-D4": 216.7, "ωB97M(2)": 247.7, "CCSD(T)": 251.2}, "agreement": "The 5 values agree on its sign. They span 36 kJ/mol, or 15% of ωB97M-V's.", "its_parts_kJ_per_mol": {"ωB97M-V electronic energy": 244.5, "spin–orbit shift": -0.3, "PBE0-D3(BJ) zero-point energy": -10.3, "heating to 298 K": 2.0}, "PBE0-D3(BJ)_entropy_at_298_K_J_per_mol_K": 191, "ωB97M-V_Gibbs_energy_at_1_bar_kJ_per_mol": {"298 K": 179, "500 K": 139, "700 K": 101}, "D3(BJ)_dispersion's_part_of_PBE0's_value_kJ_per_mol": 23.5}, "ceilings_on_the_rate": {"method": "A rough ceiling, as no path was searched: the equilibrium constant, times the rate at which the two products would rejoin if every collision of hard spheres 5 Å across did so, and at most kT/h. A barrier to rejoining, a change of spin or the need to line up makes the real rate lower, perhaps by powers of ten. It's the forward rate alone, in the high-pressure limit, so a small molecule at a reactor's pressure can be far slower, and a surface far faster. The rates aren't checked against measurements, and an error of 10 kJ/mol changes one 8-fold at 300 °C. The methods share their entropies, whose error can be tenfold too, and isn't in the spread.", "200 °C": {"log10_of_the_rate_per_s": {"ωB97M-V": -6.7, "PBE0-D3(BJ)": -4.4, "r²SCAN-D4": -4.5, "ωB97M(2)": -8.0, "CCSD(T)": -8.4}, "spread_across_methods_in_powers_of_ten": 4.0, "in_ωB97M-V": {"set_by": "the products' parting", "ΔH_kJ_per_mol": 234, "log10_of_the_prefactor_of_exp(−ΔH/RT)_per_s": 19.2}}, "300 °C": {"log10_of_the_rate_per_s": {"ωB97M-V": -2.2, "PBE0-D3(BJ)": -0.2, "r²SCAN-D4": -0.4, "ωB97M(2)": -3.2, "CCSD(T)": -3.6}, "spread_across_methods_in_powers_of_ten": 3.3, "in_ωB97M-V": {"set_by": "the products' parting", "ΔH_kJ_per_mol": 233, "log10_of_the_prefactor_of_exp(−ΔH/RT)_per_s": 19.1}}, "400 °C": {"log10_of_the_rate_per_s": {"ωB97M-V": 1.0, "PBE0-D3(BJ)": 2.6, "r²SCAN-D4": 2.5, "ωB97M(2)": 0.1, "CCSD(T)": -0.2}, "spread_across_methods_in_powers_of_ten": 2.8, "in_ωB97M-V": {"set_by": "the products' parting", "ΔH_kJ_per_mol": 232, "log10_of_the_prefactor_of_exp(−ΔH/RT)_per_s": 19.0}}}, "species": [{"species": "[La(NH2)3]2", "name": "triamidolanthanum dimer", "formula": "H12La2N6", "spin": "singlet", "starts_relaxed": {"by the learned potential": 88, "by DFT, until clearly higher": 1}, "in_PBE0-D3(BJ)": {"bonds_to_the_centre": [{"ligand": "NH2", "count": 4, "binds": "bridging", "distances_Å": {"La–N": [2.52, 2.576]}, "sum_of_those_bonds'_orders": 1.0, "ligand's_intrinsic_charge_e": -0.41}, {"ligand": "NH2", "count": 2, "distances_Å": {"La–N": 2.302}, "bond_order": 0.97, "relaxed_force_constant_N_per_m": 175, "ligand's_intrinsic_charge_e": -0.43}], "angles_degrees": {"N–La–N": [67, 101, 104, 128, 129, 130]}, "distance_between_the_centres_Å": 3.186, "bond_order_between_the_centres": 0.09, "centre's_charge_e": {"intrinsic": 1.25, "Bader": 2.11}, "dipole_moment_D": 0.02, "highest_filled_level_eV": -5.98, "orbital_gap_eV": 5.15, "zero_point_energy_kJ_per_mol": 382.6, "entropy_at_298_K_J_per_mol_K": 536, "strongest_harmonic_infrared_bands_[cm⁻¹,km/mol]": [[389, 210], [416, 277], [452, 389], [474, 244], [577, 473]], "atoms_Å": "La 0.000 0.000 0.000; N 0.610 2.109 -1.237; H -0.001 2.916 -1.159; H 1.552 2.478 -1.143; N -0.462 -1.677 -1.826; H 0.146 -2.486 -1.915; H -1.404 -2.040 -1.929; N 1.992 -0.316 -1.601; H 2.365 -1.253 -1.708; H 2.803 0.281 -1.469; La 0.157 0.446 -3.150; N -1.835 0.774 -1.639; H -2.212 1.710 -1.521; H -2.645 0.174 -1.758; N 0.288 0.771 -5.426; H 1.105 0.642 -6.013; H -0.451 1.071 -6.053; N -0.094 -0.319 2.279; H 0.087 0.370 3.001; H -0.319 -1.176 2.774"}}, {"species": "La(NH2)3", "name": "triamidolanthanum", "formula": "H6LaN3", "spin": "singlet", "starts_relaxed": {"by the learned potential": 32, "by DFT, until clearly higher": 1}, "in_PBE0-D3(BJ)": {"bonds_to_the_centre": [{"ligand": "NH2", "count": 3, "distances_Å": {"La–N": 2.278}, "bond_order": 1.04, "relaxed_force_constant_N_per_m": 187, "ligand's_intrinsic_charge_e": -0.41}], "angles_degrees": {"N–La–N": [120]}, "centre's_charge_e": {"intrinsic": 1.23, "Bader": 2.08}, "dipole_moment_D": 0.06, "highest_filled_level_eV": -6.14, "orbital_gap_eV": 5.07, "zero_point_energy_kJ_per_mol": 186.2, "entropy_at_298_K_J_per_mol_K": 363, "strongest_harmonic_infrared_bands_[cm⁻¹,km/mol]": [[395, 1], [486, 1091], [1542, 64], [3511, 4], [3600, 4]], "atoms_Å": "La 0.000 0.000 0.000; N 1.682 0.521 -1.446; H 1.592 0.906 -2.380; H 2.678 0.409 -1.290; N 0.486 -0.847 2.058; H -0.170 -1.103 2.788; H 1.407 -1.040 2.438; N -2.167 0.363 -0.598; H -2.506 0.744 -1.475; H -2.995 0.185 -0.039"}}], "notes_on_the_results": {"remarks": ["The dimer is bridged by 4 NH2."]}, "run_times": ["search over shapes, conformers and spins, with the learned potential OrbMol-v2, 2 runs (10 to 20 atoms): 50 to 284 s each on 4 vCPUs (AMD EPYC).", "PBE0-D3(BJ) relaxations and vibrations, in the DFT code (20 atoms): 437 s on 16 vCPUs (AMD EPYC).", "single points in four functionals, with PBE0's charges and bond orders, in the DFT code (20 atoms): 188 s on 16 vCPUs (AMD EPYC).", "PBE0-D3(BJ) relaxations and vibrations, in the DFT code (10 atoms): 190 s on 4 vCPUs (AMD EPYC).", "single points in four functionals, with PBE0's charges and bond orders, in the DFT code (10 atoms): 79 s on 4 vCPUs (AMD EPYC).", "PBE0 single points without and with spin–orbit coupling, in the DFT code (20 atoms): 18 s on 8 vCPUs (Intel Xeon).", "CCSD(T) in a triple-zeta basis, and MP2 in a quadruple-zeta one, in the DFT code (20 atoms): 39 s on one H200.", "PBE0 single points without and with spin–orbit coupling, in the DFT code (10 atoms): 11 s on 4 vCPUs (AMD EPYC).", "CCSD(T) in a triple-zeta basis, and MP2 in a quadruple-zeta one, in the DFT code (10 atoms): 52 s on 16 vCPUs (AMD EPYC)."]}